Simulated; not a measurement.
{"formula": "Sc2AlF9", "space_group": "P-3m1", "property": "Seebeck coefficient against doping and temperature", "of": {"carriers": "holes"}, "method": {"name": "Boltzmann equation at a constant relaxation time, on HSE06's bands with spin–orbit coupling, as our own script fitted them to its levels and r²SCAN's", "program": "The DFT code and BoltzTraP2 26.3.1", "known_error": "In our only tests with gaps over 1 eV in r²SCAN, on three oxides and TiCoSb, whose gaps reach 2.2 eV, it fell short of all 14 measured coefficients, typically by a third."}, "notes": ["BoltzTraP2 interpolated the bands from 213 k-points that symmetry leaves distinct, and misses further points near the edges by about 1 meV.", "Each mass is that of one parabolic band with as many holes and the same conductivity or Seebeck coefficient.", "The values without an axis are for grains of all orientations side by side.", "While one sign of carrier conducts, the coefficient depends on how the relaxation time changes with energy, and not on its length. The second set of values has scattering in proportion to the density of states, which in doped crystals missed measurements by more, nearly always falling short, and sometimes had the wrong sign.", "Doping only moves the Fermi level in the static crystal's bands, which is crude at 10²¹ per cm³. Phonon drag and polarons are left out, and whether the crystal can be so doped or so heated isn't calculated.", "The remaining notes are on the crystal's structure and ground state.", "The gap of a halide in r²SCAN is typically 25 to 35% too narrow, by our tests."], "caution": "Some of these results are doubtful; see the notes after them.", "structure": {"cell": {"a": 5.486, "c": 6.748}, "sites": [["Sc", "2d", "1/3", "2/3", 0.3188], ["Al", "1a", 0, 0, 0], ["F", "3f", 0.5, 0, 0.5], ["F", "6i", 0.1561, 0.8439, 0.1531]], "relaxed_in": "r²SCAN", "starting_structure": "a calculated one, made by putting other elements into a structure from the Materials Project or the Crystallography Open Database and relaxing it with the learned potential PET-OMat"}, "values": {"net_doping_per_cm3": [1e+18, 1e+19, 1e+20, 1e+21], "seebeck_coefficient_microvolt_per_K": {"300 K": [811, 613, 414, 216], "600 K": [860, 662, 463, 264], "900 K": [889, 691, 492, 293]}, "seebeck_coefficient_with_scattering_by_density_of_states_microvolt_per_K": {"300 K": [789, 591, 394, 204], "600 K": [850, 652, 454, 256], "900 K": [880, 682, 483, 285]}, "seebeck_coefficient_by_axis_microvolt_per_K": {"a": {"300 K": [812, 614, 415, 218], "600 K": [863, 665, 466, 267], "900 K": [892, 694, 496, 297]}, "c": {"300 K": [809, 611, 412, 214], "600 K": [854, 655, 457, 257], "900 K": [881, 682, 484, 285]}}, "conductivity_over_relaxation_time_1e18_per_ohm_m_s": {"300 K": [0.0075, 0.075, 0.75, 7.4], "600 K": [0.0066, 0.066, 0.66, 6.5], "900 K": [0.0058, 0.058, 0.58, 5.7]}, "conductivity_over_relaxation_time_by_axis_1e18_per_ohm_m_s": {"a": {"300 K": [0.0076, 0.076, 0.76, 7.5], "600 K": [0.0068, 0.068, 0.68, 6.7], "900 K": [0.0061, 0.061, 0.61, 6.0]}, "c": {"300 K": [0.0073, 0.073, 0.73, 7.2], "600 K": [0.0063, 0.063, 0.63, 6.1], "900 K": [0.0053, 0.053, 0.53, 5.2]}}, "fermi_level_below_the_valence_band_top_eV": {"300 K": [-0.18, -0.12, -0.06, 0.01], "600 K": [-0.41, -0.29, -0.17, -0.05], "900 K": [-0.66, -0.48, -0.3, -0.11]}, "conductivity_mass_in_electron_masses": {"300 K": [3.8, 3.8, 3.8, 3.8], "600 K": [4.2, 4.2, 4.2, 4.3], "900 K": [4.8, 4.8, 4.9, 4.9]}, "seebeck_mass_in_electron_masses": {"300 K": [12, 12, 12, 11], "600 K": [8.5, 8.5, 8.5, 8.2], "900 K": [7.1, 7.1, 7.1, 6.9]}, "highest_power_factor_over_relaxation_time_1e10_W_per_m_K2_s": {"300 K": 35, "600 K": 46, "900 K": 49}, "doping_at_that_power_factor_per_cm3": {"300 K": 1e+21, "600 K": 1e+21, "900 K": 1e+21}, "seebeck_coefficient_at_that_power_factor_microvolt_per_K": {"300 K": 216, "600 K": 264, "900 K": 293}, "gap_of_these_bands_eV": 8.97}, "ground_state": {"method": "r²SCAN", "program": "dft", "energy_above_hull_meV_per_atom": 6, "magnetic_order": "none"}, "notes_on_the_results": {"notes": ["The bands are r²SCAN's, corrected by a fit to HSE06's own levels at 54 k-points. Near the edges the fit misses a point that is left out of it by about 2 meV, on average.", "The bands have a gap of 8.97 eV, against a gap of 7.12 eV in r²SCAN with spin–orbit coupling.", "Within 0.3 eV of their top, the valence bands have maxima at A (one valley, shared by 2 bands), at A (one valley, 0.04 eV lower) and at Γ (one valley, 0.24 eV lower). Valleys with a barrier of under 15 meV between them count as one.", "The highest power factor is sought among the dopings of 10¹⁷ to 10²¹ per cm³ that give the coefficient the carriers' own sign, and leave the Fermi level within 0.5 eV of the gap. At 300, 600 and 900 K it is still rising at one of those limits."]}, "run_times": {"this_property": ["r²SCAN+SOC single point with band energies, 5 runs (12 atoms, 72 k-points): from 6 s (bands at 6 k-points) to 20 s (bands at 104 k-points) on 16 vCPUs (AMD EPYC), summing to 62 s.", "Gaussian-process model of a hybrid's correction to the bands, 3 runs: 2 to 3 s each on 4 vCPUs (Intel Xeon), summing to 7 s.", "HSE06+SOC single point with band energies, 2 runs (12 atoms, 18 k-points, light settings): 89 s (bands at 20 k-points) and 2.1 min (bands at 28 k-points) on 16 vCPUs (AMD EPYC).", "BoltzTraP2, band interpolation and Boltzmann transport (12 atoms, 18 bands, 213 irreducible k-points): 8 s on 4 vCPUs (Intel Xeon).", "BoltzTraP2, band interpolation and search for valleys (12 atoms, 18 bands, 213 irreducible k-points): 6 s on 4 vCPUs (Intel Xeon).", "Together these used 75 vCPU-minutes."]}}